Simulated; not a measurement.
{"formula": "C15H10BF2NO", "space_group": "P-1", "property": "refractive index and optical absorption", "method": {"name": "r²SCAN+rVV10 by independent particles, moved to HSE06's gap, without excitons, local fields, phonons or spin–orbit coupling", "program": "dft", "known_error": "In our tests on three crystals of molecules or rare-gas atoms the refractive index was 6 to 9% too high, partly because their relaxed cells are denser than the measured ones."}, "notes": ["Local fields, which are strong in a molecule or a molecular ion, would lower the index most along its bonds, and can halve the birefringence, though they hardly changed a carbonate's.", "The onsets rest on HSE06's gap, which is too narrow in such crystals, and leave out excitons, which lower a real edge and so take back much of that error, or reverse it. In our two tests, that gap lay 0.3 and 0.4 eV above the measured edge of absorption.", "Coordinates of k are in the reciprocal axes of the conventional cell.", "The remaining notes are on the crystal's structure and ground state.", "In a crystal of molecules, the gap in r²SCAN+rVV10 was typically 35 to 45% narrower than by G₀W₀ in our tests."], "values": {"refractive_index_at_long_wavelengths": 1.95, "electronic_permittivity": 3.8, "refractive_index_at_589_nm": 2.09, "refractive_index_at_589_nm_by_polarisation": {"at 19° from a": 1.57, "at 33° from b": 2.05, "at 41° from c": 2.54}, "birefringence_at_long_wavelengths": 0.741, "birefringence_at_589_nm": 0.968, "abbe_number": 6.6, "onset_of_direct_absorption_at_1_per_μm_eV": 2.84, "onset_above_band_gap_eV": 0.05, "onset_of_direct_absorption_at_10_per_μm_eV": 3.1, "direct_absorption_at_589_nm_per_μm": 0, "efficiency_of_an_ideal_solar_cell_0.5_μm_thick_by_direct_absorption_percent": 6.5}, "structure": {"cell": {"a": 7.093, "b": 8.525, "c": 9.135, "alpha": 96.81, "beta": 95.9, "gamma": 91.75}, "sites": [["C", "2i", 0.1023, 0.4215, 0.322], ["C", "2i", 0.1103, 0.2703, 0.366], ["C", "2i", 0.1409, 0.4469, 0.1814], ["C", "2i", 0.1529, 0.1447, 0.2666], ["C", "2i", 0.1878, 0.3208, 0.0818], ["C", "2i", 0.193, 0.1663, 0.1224], ["C", "2i", 0.241, 0.0362, 0.0168], ["C", "2i", 0.2701, 0.8844, 0.0602], ["C", "2i", 0.2987, 0.9389, 0.7708], ["C", "2i", 0.3057, 0.9614, 0.6211], ["C", "2i", 0.3162, 0.7627, 0.9614], ["C", "2i", 0.3311, 0.786, 0.813], ["C", "2i", 0.3493, 0.8378, 0.5211], ["C", "2i", 0.3751, 0.6617, 0.7076], ["C", "2i", 0.386, 0.6879, 0.5634], ["H", "2i", 0.0636, 0.5207, 0.3968], ["H", "2i", 0.0781, 0.2504, 0.4758], ["H", "2i", 0.1313, 0.5631, 0.1456], ["H", "2i", 0.1493, 0.0272, 0.3003], ["H", "2i", 0.2577, 0.8656, 0.1735], ["H", "2i", 0.2785, 0.0749, 0.5843], ["H", "2i", 0.3421, 0.6468, 0.995], ["H", "2i", 0.3581, 0.8567, 0.4069], ["H", "2i", 0.3984, 0.5463, 0.7433], ["H", "2i", 0.4201, 0.5947, 0.4806], ["B", "2i", 0.2348, 0.2327, 0.8241], ["O", "2i", 0.2315, 0.3516, 0.9496], ["N", "2i", 0.2592, 0.0614, 0.8754], ["F", "2i", 0.0648, 0.2261, 0.7304], ["F", "2i", 0.3873, 0.2718, 0.749]], "relaxed_in": "r²SCAN+rVV10", "starting_structure": "a measured one from the Crystallography Open Database"}, "ground_state": {"method": "r²SCAN+rVV10", "program": "dft", "energy_above_hull_meV_per_atom": 175, "magnetic_order": "none"}, "notes_on_the_results": {"notes": ["Every transition is moved up by 0.63 eV, which makes the least direct gap 2.79 eV, as in HSE06. That is also its band gap.", "The transition across r²SCAN+rVV10's least direct gap, at the zone-boundary point k = (0.5, 0, 0), is forbidden or nearly so: its Kane energy 2|p|²/m is under 0.01 eV. The first transition at that point whose mean Kane energy is 1 eV or more lies 0.64 eV higher.", "Some polarisation reaches 1 per μm at 2.82 eV, and each has done so by 3.58 eV. But they don't all reach it at once until 3.74 eV.", "Up to 10 eV, the mean ε₂, smoothed by 0.1 eV, has 5 peaks, of which the lowest in energy and the most prominent are 3.1 at 3.2 eV, 6.2 at 3.9 eV, 4.8 at 6.0 eV and 1.5 at 7.9 eV.", "Sunlight (AM1.5G) offers 3.2 mA/cm² above the band gap of 2.79 eV, of which a film 500 nm thick on a mirror, with no reflection at its front, absorbs 2.9. With only the radiative loss of a perfect absorber with that gap, a film's efficiency would be 6.5%.", "The remaining notes are on the crystal's structure and ground state.", "Its volume ends 8% smaller than in the measured structure from which it began. The calculation leaves out thermal and zero-point expansion."]}, "run_times": {"this_property": ["HSE06 single point with band energies (60 atoms, 24 k-points, bands at 5 k-points): 33 s on 32 vCPUs (AMD EPYC).", "r²SCAN+rVV10 single point with independent-particle optics (60 atoms, 36 k-points, 236 bands, k·p interpolation between the k-points): 76 s on 16 vCPUs (Intel Xeon).", "r²SCAN+rVV10 single point with independent-particle optics (60 atoms, 36 k-points, 1 k-point for the optics, 77 empty bands): 19 s on 16 vCPUs (AMD EPYC).", "Together these used 43 vCPU-minutes."]}}